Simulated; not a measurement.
{"formula": "Hg3CdSe4", "space_group": "Pmn2_1", "property": "Seebeck coefficient against doping and temperature", "of": {"carriers": "electrons"}, "method": {"name": "Boltzmann equation at a constant relaxation time, on r²SCAN's bands with spin–orbit coupling and without rVV10", "program": "The DFT code and BoltzTraP2 26.3.1", "known_error": "In our tests on six undoped semimetals at 300 K, it had the wrong sign in four, and missed the measured coefficients by 9 to 177 μV/K. In later tests with the DFT code on ScAs and WSi₂, whose bands overlap by over 1 eV, it had the right signs, and missed their small coefficients by up to 7 μV/K. In our tests on 18 doped crystals with gaps under 1 eV in r²SCAN, it missed 76 measured coefficients by 24 μV/K in the median, and nine in ten by under 100. Our checks add no k-points between the lines that a note describes, so a value can occasionally be off by several times what they show, above all where many bands cross near an edge, as in a supercell."}, "notes": ["The undoped values hang on the gap, and the coefficient above all on the assumption that electrons and holes have the same relaxation time.", "Each mass is that of one parabolic band with as many electrons and the same conductivity or Seebeck coefficient. Those are of the electrons alone, and count the undoped crystal's own among them.", "The values without an axis are for grains of all orientations side by side.", "While one sign of carrier conducts, the coefficient depends on how the relaxation time changes with energy, and not on its length. The second set of values has scattering in proportion to the density of states, which in doped crystals missed measurements by more, nearly always falling short, and sometimes had the wrong sign.", "Doping only moves the Fermi level in the static crystal's bands, which is crude at 10²¹ per cm³. Phonon drag and polarons are left out, and whether the crystal can be so doped or so heated isn't calculated."], "caution": "Some of these results are doubtful; see the notes after them.", "values": {"net_doping_per_cm3": [1e+18, 1e+19, 1e+20, 1e+21], "seebeck_coefficient_microvolt_per_K": {"300 K": [null, -44, null, null], "600 K": [-79, -81, null, null], "900 K": [-74, -86, null, null]}, "seebeck_coefficient_with_scattering_by_density_of_states_microvolt_per_K": {"300 K": [null, -7, null, null], "600 K": [null, null, null, null], "900 K": [null, null, null, null]}, "seebeck_coefficient_by_axis_microvolt_per_K": {"a": {"300 K": [null, -43, null, null], "600 K": [null, null, null, null], "900 K": [-71, -83, null, null]}, "b": {"300 K": [null, -43, null, null], "600 K": [-76, -78, null, null], "900 K": [-70, -83, null, null]}, "c": {"300 K": [null, -47, null, null], "600 K": [-87, -85, null, null], "900 K": [-80, -92, null, null]}}, "conductivity_over_relaxation_time_1e18_per_ohm_m_s": {"300 K": [null, 2.9, null, null], "600 K": [1.7, 2.9, null, null], "900 K": [3.0, 3.7, null, null]}, "conductivity_over_relaxation_time_by_axis_1e18_per_ohm_m_s": {"a": {"300 K": [null, 2.9, null, null], "600 K": [1.8, 3.0, null, null], "900 K": [3.0, 3.7, null, null]}, "b": {"300 K": [0.79, 2.9, null, null], "600 K": [1.8, 2.9, null, null], "900 K": [3.0, 3.7, null, null]}, "c": {"300 K": [0.67, 2.9, null, null], "600 K": [1.7, 2.9, null, null], "900 K": [3.0, 3.7, null, null]}}, "undoped_seebeck_coefficient_microvolt_per_K": {"300 K": null, "600 K": -76, "900 K": -72}, "undoped_seebeck_coefficient_with_scattering_by_density_of_states_microvolt_per_K": {"300 K": null, "600 K": null, "900 K": null}, "undoped_seebeck_coefficient_by_axis_microvolt_per_K": {"a": {"300 K": null, "600 K": null, "900 K": -69}, "b": {"300 K": null, "600 K": -72, "900 K": -68}, "c": {"300 K": null, "600 K": -83, "900 K": -78}}, "undoped_conductivity_over_relaxation_time_1e18_per_ohm_m_s": {"300 K": null, "600 K": 1.6, "900 K": 3.0}, "undoped_conductivity_over_relaxation_time_by_axis_1e18_per_ohm_m_s": {"a": {"300 K": null, "600 K": 1.7, "900 K": 3.0}, "b": {"300 K": 0.65, "600 K": 1.7, "900 K": 2.9}, "c": {"300 K": 0.54, "600 K": 1.6, "900 K": 2.9}}, "undoped_carriers_of_each_sign_per_cm3": {"300 K": 1.3e+18, "600 K": 4.7e+18, "900 K": 1.1e+19}, "fermi_level_above_the_conduction_band_bottom_eV": {"300 K": [0.08, 0.23, null, null], "600 K": [0.14, 0.22, null, null], "900 K": [0.2, 0.24, null, null]}, "conductivity_mass_in_electron_masses": {"300 K": [null, 0.097, null, null], "600 K": [0.089, 0.1, null, null], "900 K": [0.11, 0.12, null, null]}, "seebeck_mass_in_electron_masses": {"300 K": [null, 0.069, null, null], "600 K": [0.065, 0.073, null, null], "900 K": [0.079, 0.083, null, null]}, "highest_power_factor_over_relaxation_time_1e10_W_per_m_K2_s": {"300 K": null, "600 K": 2.0, "900 K": 4.0}, "doping_at_that_power_factor_per_cm3": {"300 K": null, "600 K": 2e+19, "900 K": 5e+19}, "seebeck_coefficient_at_that_power_factor_microvolt_per_K": {"300 K": null, "600 K": -69, "900 K": -69}, "gap_of_these_bands_eV": 0.0}, "structure": {"cell": {"a": 8.668, "b": 7.508, "c": 7.099}, "sites": [["Hg", "2a", 0, 0.1659, 0], ["Hg", "4b", 0.2498, 0.333, 0.4986], ["Cd", "2a", 0, 0.8332, 0.5004], ["Se", "2a", 0, 0.1648, 0.6243], ["Se", "2a", 0, 0.8325, 0.1273], ["Se", "4b", 0.249, 0.6671, 0.6234]], "relaxed_in": "r²SCAN+rVV10", "starting_structure": "a calculated one from the Alexandria database"}, "ground_state": {"method": "r²SCAN+rVV10", "program": "dft", "energy_above_hull_meV_per_atom": 25, "magnetic_order": "none"}, "notes_on_the_results": {"notes": ["The undoped crystal's own electrons and holes change the coefficient by 10 μV/K or more up to 10¹⁸ per cm³ at 300 K, up to 10¹⁸ at 600 K and up to 10¹⁹ at 900 K, and the second set's often at heavier doping and lower temperature too. Those values hang on the gap, and on giving electrons and holes the same relaxation time. r²SCAN can close a real gap.", "The bands have next to no gap or overlap, against a gap or overlap of under 0.05 eV without spin–orbit coupling. A narrow gap or an overlap can change much with the method, and these results with it.", "Within 0.3 eV of their bottom, the conduction bands have minima at Γ (one valley).", "The sums count the calculated bands' states within 1.2 eV of the band edges, with BoltzTraP2's limit on the Fermi function's argument (fd._FD_XMAX) set to 60. For the second set, our script finds the mean squared velocity at each energy in bins of 0.005 meV, on up to eight randomly shifted k-meshes.", "BoltzTraP2 interpolated the bands from 459 k-points that symmetry leaves distinct, and misses further points near the edges by about 2 meV. The crystal's lattice planes lie up to 8.7 Å apart, so each k-point near a band edge was put on a line of 12 across the zone, at right angles to those planes. As a check, the sums were repeated with lines of half as many, and with a Fourier series that is smoother from one line to the next, and on a coarser mesh of the interpolated bands, each time with other random shifts. That changes the given tables of Seebeck coefficients and conductivities by 5% or less, with a coefficient's size taken as at least 86 μV/K and at most 500. Any that it changes by over 5%, or doesn't give, is null, as is an axis's coefficient wherever its conductivity is. So is any mass or power factor that rests on one, or itself changes by over 10%, or whose best doping isn't settled.", "If the real crystal has a gap, even HSE06 may leave it too narrow or closed, since the structure was relaxed without one, which can move the bonds that set it.", "A Seebeck coefficient is also null where the Fermi level would lie over 0.5 eV beyond the gap, which wasn't calculated.", "The highest power factor is sought among the dopings of 10¹⁷ to 10²¹ per cm³ that give the coefficient the carriers' own sign, and leave the Fermi level within 0.5 eV of the gap. At 600 and 900 K its coefficient is under 100 μV/K in size, so the carriers' own conduction of heat would leave a poor thermoelectric.", "The remaining notes are on the crystal's structure and ground state.", "The ground state's bands, in r²SCAN+rVV10, touch or overlap only slightly, and that functional can close a real gap."]}, "run_times": {"this_property": ["r²SCAN single point (16 atoms, 24 k-points): 15 s on 4 vCPUs (Intel Xeon 6975P-C).", "r²SCAN single point (16 atoms, 200 k-points): 1.9 min on 4 vCPUs (Intel Xeon 6975P-C).", "r²SCAN single point with band energies, 2 runs (16 atoms, 96 k-points): 83 s (bands at 4 k-points) and 3.4 min (bands at 116 k-points) on 4 vCPUs (Intel Xeon).", "r²SCAN+SOC single point with band energies, 4 runs (16 atoms, 120 k-points): from 90 s (bands at 25 k-points) to 2.1 min (bands at 61 k-points) on 16 vCPUs (AMD EPYC), summing to 6.7 min.", "r²SCAN+SOC single point with band energies, 3 runs (16 atoms, 120 k-points, bands at 118 k-points): 9.3 to 13 min each on 16 vCPUs (Intel Xeon), summing to 32 min.", "BoltzTraP2, band interpolation and Boltzmann transport, 4 runs (16 atoms, 16 bands): from 15 s to 44 s (both of those: 459 irreducible k-points) on 4 vCPUs (AMD EPYC), summing to 1.8 min.", "BoltzTraP2, band interpolation and search for valleys (16 atoms, 16 bands, 111 irreducible k-points): 4 s on 4 vCPUs (AMD EPYC).", "Together these used 11 vCPU-hours."]}}